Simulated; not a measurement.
{"formula": "Co2Ni13", "space_group": "P-1", "property": "relaxed structure and formation energy", "method": {"name": "r²SCAN", "program": "dft", "known_error": "On magnetic metals in our tests, it missed measured formation enthalpies by 0.08 eV per atom and volumes by 2% on average. Its competing phases and elements may have used one too. Put on one zero, their energies agreed within 0.13 meV per atom in nine of ten, but about one magnetic run in fifty ended in another state."}, "notes": ["A learned potential took the relaxation's first steps, and DFT finished it. No distortion of lower symmetry was looked for, except any that an order of spins or orbitals brings, so the crystal may be unstable against one.", "The hull is built from a list of measured and predicted phases of these elements, in the same method. Most of those were relaxed by a learned potential and then loosely by DFT, which in a few left the potential's cell as it was.", "In our tests the cohesive energies of 22 transition metals missed by 0.4 eV per atom on average, and a compound carries its elements' errors in proportion.", "The states at the Fermi level are averaged over about 0.1 eV.", "A label such as Ni1 counts that element's sites, in the structure's order.", "The formation energy is relative to ferromagnetic fcc Co (lower in r²SCAN than its usual form) and ferromagnetic fcc Ni.", "Our list of phases has no other structure of this formula, so none was compared.", "r²SCAN puts the magnetic metals Cr, Fe and Co too low in energy beside many of their compounds, so one that has been made can seem unstable, most of all where that element is among its competing phases. In our tests, the formation energies of CoSb, Co₂P, Zr₂Co, HfCo₂, FeGe, FeSi and Cr₃Si lay about 0.1 to 0.2 eV per atom above measured ones, but those of Pt's alloys with Cr or Fe (CrPt₃, FePt, FePt₃ and Fe₃Pt) lay about as far below.", "r²SCAN can give a metal moments that are too large, or that the real one lacks, and can choose the wrong order."], "structure": {"cell": {"a": 4.259, "b": 6.026, "c": 6.505, "alpha": 107.63, "beta": 96.39, "gamma": 90.19}, "sites": [["Co", "2i", 0.0659, 0.1322, 0.4033], ["Ni", "1a", 0, 0, 0], ["Ni", "2i", 0.1319, 0.2675, 0.8012], ["Ni", "2i", 0.2007, 0.3989, 0.2011], ["Ni", "2i", 0.2653, 0.5342, 0.6003], ["Ni", "2i", 0.3343, 0.6672, 0.9991], ["Ni", "2i", 0.401, 0.7999, 0.3999], ["Ni", "2i", 0.4663, 0.9344, 0.7998]], "relaxed_in": "r²SCAN", "before_relaxation": {"source": "a calculated one from the Alexandria database", "space_group": "P-1", "cell": {"a": 4.301, "b": 6.092, "c": 6.585, "alpha": 107.86, "beta": 96.2, "gamma": 90.18}, "sites": [["Co", "2i", 0.0662, 0.1329, 0.4024], ["Ni", "1a", 0, 0, 0], ["Ni", "2i", 0.1324, 0.2659, 0.7997], ["Ni", "2i", 0.2003, 0.3993, 0.2004], ["Ni", "2i", 0.2647, 0.5337, 0.5999], ["Ni", "2i", 0.3341, 0.6667, 0.9994], ["Ni", "2i", 0.3996, 0.8009, 0.4006], ["Ni", "2i", 0.4666, 0.9336, 0.7992]]}}, "values": {"formation_energy_eV_per_atom": 0.0, "energy_above_hull_meV_per_atom": 8, "cohesive_energy_eV_per_atom": 4.66, "band_gap_eV": 0.0, "states_at_fermi_level_per_eV_per_atom": 1.03, "unenhanced_sommerfeld_coefficient_mJ_per_K2_per_mol_of_atoms": 2.43, "density_g_per_cm3": 9.26, "volume_Å3_per_atom": 10.53, "magnetic_order": "ferromagnetic", "kind_of_order_is_decided_in_this_method": true, "net_moment_μB_per_formula_unit": 13.1, "dimensions_of_bonding": 3, "is_polar": false, "nearest_neighbours_Å": {"Co–Co": 2.41, "Co–Ni": 2.45, "Ni–Ni": 2.45}, "neighbours": {"Co": "1 Co at 2.41 Å and 11 Ni at 2.45 to 2.48 Å [cuboctahedron]", "Ni1, Ni4 and Ni7": "10 Ni at 2.45 to 2.48 Å and 2 Co at 2.46 to 2.48 Å [cuboctahedron]", "Ni2": "2 Co at 2.45 and 2.47 Å and 10 Ni (1 at 2.45, 7 at 2.46 and 2 at 2.47 Å) [cuboctahedron]", "Ni3": "11 Ni (8 at 2.46 and 3 at 2.47 Å) and 1 Co at 2.47 Å [cuboctahedron]", "Ni5": "12 Ni (1 at 2.45, 8 at 2.46 and 3 at 2.47 Å) [cuboctahedron]", "Ni6": "9 Ni (2 at 2.45, 3 at 2.46 and 4 at 2.47 Å) and 3 Co (2 at 2.45 and 1 at 2.46 Å) [cuboctahedron]"}, "lowest_mixture_of_other_formulas": [{"formula": "CoNi8", "space_group": "I4/mmm", "share_of_atoms": 0.943, "formation_energy_eV_per_atom": -0.007, "structure_is_from": "Alexandria"}, {"formula": "CoNi", "space_group": "Pmma", "share_of_atoms": 0.057, "formation_energy_eV_per_atom": -0.024, "structure_is_from": "our own calculations"}], "energy_above_that_mixture_meV_per_atom": 8}, "notes_on_the_results": {"notes": ["The relaxed crystal is itself among the listed phases, one from Alexandria."]}, "run_times": {"relaxation_and_ground_state": ["The learned potential PET-OMat, first guess at the structure, which DFT may not use (15 atoms): 10 s on 4 vCPUs (AMD EPYC).", "r²SCAN single point (15 atoms, 54 k-points, spin-polarised): 37 s on 4 vCPUs (AMD EPYC).", "r²SCAN single point, 12 runs: from 17 s (15 atoms, 300 k-points, light settings) to 3.5 min (15 atoms, 576 k-points, spin-polarised) on 16 vCPUs (AMD EPYC), summing to 16 min.", "r²SCAN relaxation, 5 runs (spin-polarised, 5 steps): from 57 s (15 atoms, 240 k-points) to 4.7 min (60 atoms, 72 k-points) on 16 vCPUs (AMD EPYC), summing to 13 min.", "r²SCAN single point, 11 runs (spin-polarised, light settings): from 4.5 min (15 atoms, 300 k-points) to 44 min (30 atoms, 162 k-points) on 32 vCPUs, summing to 3.3 h.", "r²SCAN single point, 31 runs (spin-polarised, light settings): from 87 s (15 atoms, 300 k-points) to 8.2 min (30 atoms, 162 k-points) on 16 vCPUs (AMD EPYC), summing to 1.7 h.", "r²SCAN single point, with its SCF unconverged, 9 runs (spin-polarised, light settings): from 5.2 min (15 atoms, 300 k-points) to 13 min (30 atoms, 162 k-points) on 16 vCPUs (AMD EPYC), summing to 82 min.", "r²SCAN single point with band energies, 3 runs (15 atoms, 576 k-points, bands at 246 k-points, spin-polarised): 1.9 to 2.2 min each on 16 vCPUs (AMD EPYC), summing to 6.2 min.", "Together these used 163 vCPU-hours."]}}